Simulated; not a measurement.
{"fragment": "HF", "formula": "HF", "face": "CsCl-type RuSi(110)", "about": "Part of a network of reactions for the thermal atomic layer deposition of RuSi on itself. The slab was cut from the crystal at rev-vdW-DF2's lattice (a = 2.931 Å), and is 6.3 Å thick, with its lowest 50% of atoms held and Ru and Si outermost. In rev-vdW-DF2 it had the lowest surface energy of 8 endings of 5 low-index faces that aren't polar, each in its smallest cell, at chemical potentials midway between those of the film's equilibria with its two neighbouring solids. In rev-vdW-DF2's tests of this slab with Cl, CO and an adatom, a finer k-mesh than the energies' moved an energy of adsorption by up to 0.03 eV (1.5%), a wider cell (where the site was the same) by 0.02 eV (1.1%), and more held layers by 0.04 eV (2.2%), where the percentages are of those energies' mean size. The film is taken to be this form of the crystal, though it may grow in another, or be amorphous.", "method": "Plane-wave PAW DFT. rev-vdW-DF2 made the structures and vibrations, from starts that learned potentials proposed, and r²SCAN+rVV10, optB88-vdW and RPBE are single points on those structures. optB88-vdW is close kin to rev-vdW-DF2, so their agreement shows little, and RPBE has no dispersion, so it binds large fragments too weakly. A star marks what is adsorbed. Each fragment is alone in its cell on a clean face, where a film that grows is crowded and rough. Energies are electronic, with no zero-point energy unless they say so. The slab is Ru32Si32, with its lowest 32 atoms held, in a cell of 0.97 nm² by 22.5 Å, with a dipole correction. Its k-mesh is 2×2 shifted for structures and 3×3 for energies, which are extrapolated from a Gaussian smearing of 0.2 eV. Each energy had a search for lower electronic states. rev-vdW-DF2's also tested for a magnet, and the other methods have spin only where it found one. Free molecules and solids were relaxed in rev-vdW-DF2 too, in cells and meshes of their own, and each method has one cutoff for them and the slab. Atoms count as bonded within 1.22 times the sum of their covalent radii plus 0.1 Å, and hollows of different stacking aren't told apart. Wavenumbers are with the slab held still, so by the reduced mass the stretch of a bond to one of its atoms is too low, by up to about half where that atom is much the lighter.", "search": "The learned potential PET-MAD relaxed 32 starts, which were made by docking it at random sites. It then tried 16 changes to the lowest. Another learned potential relaxed 48 more starts. DFT relaxed 5 of the proposed structures.", "known_errors": ["Against 9 binding energies of H, O and small molecules on Ru, Rh and Ir, derived from measurements, the mean absolute error was 0.33 eV (29% of the mean size) in rev-vdW-DF2, 0.49 (43%) in r²SCAN+rVV10, 0.33 (29%) in optB88-vdW and 0.29 (25%) in RPBE. In rev-vdW-DF2, all of them were too strong. RPBE's error is mostly that of NH₃ and two alkanes, which it binds too weakly or not at all. In rev-vdW-DF2, 7 differences between them of over 0.2 eV (0.61 on average) were 25% off, and 100% had the right sign. So rev-vdW-DF2 missed our pass mark (0.2 eV and 25%, with differences under 50% off and 85% right in sign). Trends between faces are barely tested. No measured case had a halogen, a precursor or a large ligand, or was on Mo or a compound.", "A random 75 early fragments were searched again, about three times as hard and from another seed. In rev-vdW-DF2 that found a state over 0.1 eV lower (3% of a mean formation energy) in 6 of them, by at most 0.8 eV. The larger ones among them had had about 50 to 65 starts on PET-MAD, where later ones have 112."], "adsorption_energy_eV": {"reaction": "HF(g) → HF*", "rev-vdW-DF2": -0.18, "r²SCAN+rVV10": -0.21, "optB88-vdW": -0.2, "RPBE": -0.05, "range": "0.16 eV, 100% of their mean size (0.03 eV without RPBE)", "signs": "agree"}, "desorption": {"about": "Whole, by detailed balance with an ideal gas, assuming that every collision sticks with no barrier, on 15 sites a nm². It may react sooner. The adsorbate's atoms vibrate harmonically on a rigid slab, with imaginary modes and those under 50 cm⁻¹ raised to that, which understates the entropy of what is loosely bound.", "°C": [200, 300, 400], "rev-vdW-DF2_zero_point_change_on_adsorbing_eV": 0.02, "free_energy_of_adsorption_at_10_Pa_eV": {"rev-vdW-DF2": [0.7, 0.88, 1.05], "r²SCAN+rVV10": [0.68, 0.85, 1.03], "optB88-vdW": [0.68, 0.85, 1.03], "RPBE": [0.83, 1.01, 1.18]}, "log10_rate_constant_per_s": {"rev-vdW-DF2": [11.7, 11.9, 12.0], "r²SCAN+rVV10": [11.5, 11.7, 11.9], "optB88-vdW": [11.5, 11.7, 11.9], "RPBE": [13.1, 13.1, 13.0], "range": [1.6, 1.4, 1.1], "range_without_RPBE": [0.2, 0.2, 0.1]}}, "in_rev-vdW-DF2": {"bonded": "no bond to the slab", "bonds_to_the_slab_Å": "none, and the nearest contact is 2.77 Å", "own_bonds_Å": {"F1–H2": 0.95}, "bader_charge_e": -0.08, "bader_charges_e": {"F1": -0.72, "H2": 0.64}, "work_function_eV": {"clean": 5.14, "with_it": 5.81}, "largest_move_of_a_slab_atom_Å": 0.01, "wavenumbers_cm-1": "24 26 82 192 215 3608", "structure_Å": "F1 0.00 0.00 3.16; H2 -0.02 -0.02 2.22"}, "run_times": ["a search for a fragment's poses with the learned potential PET-MAD (66 atoms): 82 s on 16 vCPUs (AMD EPYC).", "relaxations with a learned potential, and not DFT (66 atoms): 8 s on one shared H100.", "rev-vdW-DF2 relaxation of a slab, 6 runs (64 to 66 atoms): 22 to 241 s each on 16 vCPUs (AMD EPYC, Intel Xeon).", "rev-vdW-DF2 single point on a slab, with a search for lower electronic states, 3 runs (64 to 66 atoms): 13 to 132 s each on 16 vCPUs (AMD EPYC).", "r²SCAN+rVV10 single point on a slab, with a search for lower electronic states, 2 runs (64 to 66 atoms): 57 to 68 s each on 16 vCPUs (AMD EPYC).", "optB88-vdW single point on a slab, with a search for lower electronic states, 2 runs (64 to 66 atoms): 25 to 100 s each on 16 vCPUs (AMD EPYC, Intel Xeon).", "RPBE single point on a slab, with a search for lower electronic states, 2 runs (64 to 66 atoms): 15 to 31 s each on 16 vCPUs (AMD EPYC).", "rev-vdW-DF2 force constants of an adsorbate by finite differences in the DFT code (66 atoms): 98 s on 16 vCPUs (AMD EPYC)."]}